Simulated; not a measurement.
{"formula": "Nb7Ru", "space_group": "I4/mmm", "property": "Mössbauer parameters", "of": {"nucleus": "99Ru"}, "method": {"name": "r²SCAN", "program": "dft", "known_error": "In our tests its isomer shifts missed 11 measured ones by 0.06 mm/s on average, of a range of 1.9."}, "notes": ["The parameters are for atoms at rest. Velocities are for the γ ray of 89.4 keV. The coupling is eQVzz, for the excited level's tabulated quadrupole moment Q of +231 mb (Stone, IAEA, INDC(NDS)-0833, 2021).", "The isomer shift is against Ru metal, from the density at the nucleus by a straight line that is fitted to the measured shifts of 11 sites. Four of those are complex ions, which we calculated in salts of our own choice. We haven't compared this nucleus's calculated couplings with measured ones."], "values": {"sites": {"Ru": {"isomer_shift_mm_per_s": 0.05, "quadrupole_coupling_mm_per_s": 0.14, "Vzz_1e21_V_per_m2": 1.87, "asymmetry": 0, "Vzz_axis": "along c"}}}, "structure": {"cell": {"a": 4.6, "c": 13.104}, "sites": [["Nb", "2a", 0, 0, 0], ["Nb", "4e", 0, 0, 0.2469], ["Nb", "8g", 0, 0.5, 0.1221], ["Ru", "2b", 0, 0, 0.5]], "relaxed_in": "r²SCAN", "starting_structure": "a calculated one from the Alexandria database"}, "ground_state": {"method": "r²SCAN", "program": "dft", "energy_above_hull_meV_per_atom": 0, "magnetic_order": "none"}, "notes_on_the_results": {"notes": ["By Löwdin's projections, Ru's d orbitals hold 7.23 electrons, and dxy + dx²−y² − (dxz + dyz)/2 − dz² is +0.02, with z along the axis of Vzz. These counts move charge from anions to cations, so they compare only between sites with like neighbours, and to about 0.03 electron. A positive imbalance makes Vzz more positive, but uneven p orbitals, which aren't counted, often outweigh it."]}, "run_times": {"this_property": ["r²SCAN single point with electric field gradients (8 atoms, 3,087 k-points): 9 s on 16 vCPUs (AMD EPYC).", "r²SCAN single point with electric field gradients (8 atoms, 1,600 k-points): 17 s on 4 vCPUs (AMD EPYC).", "r²SCAN single point (8 atoms, 800 k-points): 15 s on 4 vCPUs (AMD EPYC).", "Together these used 4.5 vCPU-minutes."]}}